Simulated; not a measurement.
{"material": "amorphous Y₀.₈Zr₀.₂O₁.₁₆N₀.₂₉ on 4H-SiC", "family": "amorphous insulators on GaN and silicon carbide", "design": {"channel": "4H-SiC", "host": "Y", "guest": "Zr", "share": 0.2, "nitrogen": 0.2}, "what": "one cell of amorphous Y₀.₈Zr₀.₂O₁.₁₆N₀.₂₉", "formula": "Y32Zr8N12O46", "method": "Quenched from the melt with the learned potential PET-MAD, which also gave the vibrations, and relaxed with its cell in r²SCAN (our DFT code). The gap with vibrations is from one snapshot, so its difference from the gap at rest is noisy. A gap is at Γ. It passes over one filled level for every 20 anions, and up to as many empty ones that are spread over fewer than ten atoms. The optical permittivity is from r²SCAN in VASP.", "check_against_measurements": {"summary": "Barriers for holes were compared with 18 photoemission values from three groups, mostly of simple oxides on GaN. A change of insulator within one group's values was 0.63 eV off, against 1.03 eV for predicting no change, but among the metal oxides alone it was hardly better than predicting no change. Barriers for electrons failed the same check (1.6 eV off, no better than no change), and oxynitrides, the interface's own dipole and the other properties are unchecked.", "properties": {"barrier for holes": {"bar": "missed, with an error in a change of 0.63 eV, where 0.5 was allowed and predicting no change gives 1.03", "least_change_taken_as_resolved": "0.65 eV"}}, "failed": {"barrier for electrons": "an error in a change of 1.63 eV, against a bar of 0.50 and 1.60 for predicting no change"}}, "known_limit": "Against 12 measured cases on GaN and SiC, ten of this method's conduction edges were within about 0.8 eV, as often high as low. MgO's was about 3 eV too low, and that of an oxide of Al and Ti 1.5 eV too high. So a change in the barrier for electrons between insulators was no better than predicting none.", "caveats": ["By our own rule, a cell is partly crystallised if its cations' strongest Bragg peak is over half a perfect crystal's. Glassy ones have 0.15 to 0.4 of it, and some lie between.", "The hybrid's gaps of these glasses can miss those of real films by about 2 eV either way. Silica's is 9.9 eV against a measured 8.9 (Afanas'ev and Stesmans, 2000), and MgO's barriers on GaN are 2.3 eV for holes and 0.1 for electrons, against a measured 1.2 and 2.8 (Supardan and colleagues, 2019)."], "quench_ps": 13.8, "partly_crystallised": false, "density_g_cm3": 4.932, "optical_permittivity_zz": 4.381, "gap_ev": {"r2scan": 3.072, "hse06": 3.809, "dielectric_dependent_pbe0": 4.375, "dielectric_dependent_pbe0_with_vibrations": 3.998}, "cations": {"Y": {"anions_around": 5.875, "median_bond_angstrom": 2.306}, "Zr": {"anions_around": 5.5, "median_bond_angstrom": 2.107}}, "largest_force_left_ev_angstrom": 0.041, "structure_from_learned_potential": {"lattice_angstrom": [[11.489, 0.0, 0.0], [0.0, 11.489, 0.0], [0.0, 0.0, 11.489]], "sites_fractional": [["O", 0.6754, 0.2057, 0.4651], ["Y", 0.3756, 0.1835, 0.2837], ["N", 0.6985, 0.7958, 0.0907], ["O", 0.9206, 0.802, 0.8688], ["Y", 0.4132, 0.7221, 0.457], ["Y", 0.1519, 0.5179, 0.6765], ["N", 0.0048, 0.5945, 0.3086], ["Y", 0.6254, 0.3717, 0.3842], ["O", 0.7862, 0.3066, 0.754], ["O", 0.4754, 0.0576, 0.1427], ["Y", 0.8299, 0.1379, 0.348], ["O", 0.093, 0.3667, 0.3539], ["Zr", 0.0877, 0.8554, 0.9284], ["O", 0.4182, 0.0931, 0.4405], ["N", 0.5005, 0.8203, 0.2849], ["Y", 0.8934, 0.7221, 0.2128], ["Y", 0.8383, 0.8702, 0.7036], ["Y", 0.0867, 0.9497, 0.2055], ["N", 0.4826, 0.383, 0.7303], ["Y", 0.601, 0.2004, 0.0746], ["O", 0.5662, 0.0885, 0.6576], ["O", 0.8118, 0.3296, 0.2969], ["Zr", 0.6042, 0.024, 0.8164], ["Y", 0.0547, 0.4315, 0.951], ["N", 0.0084, 0.4358, 0.5793], ["O", 0.8759, 0.566, 0.0584], ["O", 0.4847, 0.546, 0.3347], ["O", 0.9864, 0.8424, 0.3253], ["O", 0.5636, 0.1746, 0.8889], ["Zr", 0.508, 0.5584, 0.7173], ["Zr", 0.6008, 0.936, 0.1882], ["N", 0.9784, 0.1136, 0.2241], ["Y", 0.2524, 0.999, 0.4902], ["N", 0.2161, 0.8431, 0.0608], ["N", 0.7822, 0.047, 0.7862], ["N", 0.7637, 0.3043, 0.0146], ["O", 0.489, 0.3646, 0.9983], ["O", 0.7539, 0.6859, 0.3345], ["O", 0.683, 0.009, 0.3156], ["Y", 0.6086, 0.6608, 0.2262], ["Y", 0.8289, 0.6379, 0.8837], ["Y", 0.4528, 0.4506, 0.1606], ["Y", 0.3243, 0.7643, 0.2019], ["O", 0.1352, 0.8579, 0.5752], ["O", 0.2898, 0.1627, 0.9086], ["N", 0.2282, 0.1409, 0.6295], ["Y", 0.7203, 0.6846, 0.5183], ["O", 0.1913, 0.1585, 0.3761], ["Y", 0.5555, 0.7433, 0.9327], ["Y", 0.1461, 0.1144, 0.8012], ["O", 0.9203, 0.1633, 0.5157], ["O", 0.7154, 0.8751, 0.5621], ["O", 0.1575, 0.5589, 0.0661], ["O", 0.02, 0.3709, 0.1336], ["O", 0.4093, 0.6778, 0.8084], ["O", 0.2186, 0.9395, 0.8373], ["O", 0.8314, 0.6737, 0.672], ["Y", 0.875, 0.1742, 0.9103], ["Y", 0.1032, 0.2574, 0.5264], ["O", 0.034, 0.263, 0.8654], ["O", 0.7178, 0.0409, 0.0465], ["O", 0.0034, 0.0172, 0.9145], ["Y", 0.2736, 0.8099, 0.6971], ["O", 0.6594, 0.4811, 0.1814], ["O", 0.4857, 0.9213, 0.9188], ["Zr", 0.1291, 0.5028, 0.2275], ["O", 0.2627, 0.6342, 0.5584], ["Y", 0.9235, 0.4519, 0.4074], ["Zr", 0.1053, 0.2241, 0.2253], ["O", 0.4438, 0.3281, 0.4416], ["Zr", 0.817, 0.4143, 0.1347], ["O", 0.5313, 0.2858, 0.2284], ["O", 0.5437, 0.6326, 0.5629], ["O", 0.9646, 0.525, 0.8195], ["Y", 0.1104, 0.7406, 0.4224], ["N", 0.6433, 0.5664, 0.8323], ["Y", 0.7635, 0.1712, 0.6269], ["O", 0.1535, 0.7138, 0.8265], ["Y", 0.562, 0.9798, 0.4909], ["O", 0.2898, 0.3784, 0.2353], ["O", 0.2272, 0.8664, 0.3331], ["O", 0.2268, 0.1094, 0.1531], ["O", 0.2496, 0.6206, 0.311], ["O", 0.7537, 0.483, 0.503], ["Y", 0.3306, 0.0083, 0.0059], ["Y", 0.2752, 0.6361, 0.9446], ["Y", 0.4082, 0.2288, 0.5953], ["Y", 0.3605, 0.3268, 0.8698], ["O", 0.4379, 0.6447, 0.0753], ["Y", 0.6402, 0.3667, 0.8623], ["O", 0.2281, 0.4646, 0.8563], ["O", 0.2533, 0.3822, 0.5848], ["O", 0.6996, 0.8375, 0.8472], ["Zr", 0.8094, 0.9018, 0.9896], ["Y", 0.8522, 0.4703, 0.6737], ["O", 0.9591, 0.8555, 0.0825], ["Y", 0.3176, 0.4612, 0.4254], ["N", 0.4031, 0.8754, 0.5613]]}, "structure_after_r2scan": {"lattice_angstrom": [[11.255, 0.065, 0.038], [0.065, 11.522, -0.265], [0.038, -0.265, 11.635]], "sites_fractional": [["O", 0.6706, 0.2227, 0.4699], ["Y", 0.383, 0.1822, 0.2895], ["N", 0.7002, 0.7962, 0.0909], ["O", 0.9241, 0.802, 0.8677], ["Y", 0.4097, 0.7057, 0.4545], ["Y", 0.1442, 0.5239, 0.6856], ["N", 0.0053, 0.5982, 0.3106], ["Y", 0.6194, 0.3808, 0.3881], ["O", 0.786, 0.3026, 0.7549], ["O", 0.4793, 0.0563, 0.1444], ["Y", 0.8237, 0.1495, 0.3498], ["O", 0.1027, 0.3769, 0.3612], ["Zr", 0.0905, 0.8566, 0.929], ["O", 0.4214, 0.0875, 0.4403], ["N", 0.5021, 0.8252, 0.2892], ["Y", 0.8933, 0.7217, 0.2114], ["Y", 0.847, 0.8641, 0.7019], ["Y", 0.0817, 0.954, 0.2087], ["N", 0.4886, 0.377, 0.7299], ["Y", 0.6011, 0.1958, 0.0696], ["O", 0.5653, 0.0832, 0.6497], ["O", 0.8055, 0.3406, 0.2947], ["Zr", 0.6028, 0.0153, 0.8035], ["Y", 0.0506, 0.4336, 0.9534], ["N", 0.0068, 0.4396, 0.5779], ["O", 0.8868, 0.5562, 0.0484], ["O", 0.4906, 0.546, 0.3316], ["O", 0.9803, 0.8451, 0.323], ["O", 0.5718, 0.1658, 0.8848], ["Zr", 0.5113, 0.5516, 0.7168], ["Zr", 0.605, 0.9376, 0.1948], ["N", 0.9811, 0.1211, 0.2357], ["Y", 0.2528, 0.9998, 0.4935], ["N", 0.22, 0.8448, 0.0594], ["N", 0.7834, 0.0415, 0.7777], ["N", 0.7668, 0.3001, 0.0143], ["O", 0.4803, 0.3579, 0.9937], ["O", 0.7533, 0.6759, 0.3331], ["O", 0.6859, 0.0092, 0.3255], ["Y", 0.6068, 0.6626, 0.2207], ["Y", 0.8341, 0.6382, 0.8824], ["Y", 0.4515, 0.4492, 0.1576], ["Y", 0.3223, 0.7698, 0.2045], ["O", 0.1249, 0.8636, 0.5803], ["O", 0.2883, 0.1618, 0.9128], ["N", 0.2333, 0.1459, 0.6351], ["Y", 0.7191, 0.6787, 0.5181], ["O", 0.199, 0.1694, 0.3826], ["Y", 0.5564, 0.7457, 0.9308], ["Y", 0.148, 0.1097, 0.8014], ["O", 0.9173, 0.1698, 0.5151], ["O", 0.7137, 0.8671, 0.5672], ["O", 0.1604, 0.5642, 0.0701], ["O", 0.0272, 0.3718, 0.1372], ["O", 0.411, 0.6737, 0.8084], ["O", 0.2201, 0.9372, 0.8375], ["O", 0.8342, 0.6699, 0.6692], ["Y", 0.874, 0.1724, 0.9014], ["Y", 0.102, 0.2594, 0.5334], ["O", 0.0356, 0.2623, 0.8636], ["O", 0.7251, 0.0414, 0.0613], ["O", 0.0023, 0.0178, 0.9208], ["Y", 0.2709, 0.8062, 0.6934], ["O", 0.6558, 0.4894, 0.1525], ["O", 0.4848, 0.9211, 0.9111], ["Zr", 0.1325, 0.5052, 0.2247], ["O", 0.2556, 0.6347, 0.5604], ["Y", 0.9251, 0.4574, 0.4075], ["Zr", 0.1113, 0.2284, 0.2319], ["O", 0.4341, 0.3278, 0.4352], ["Zr", 0.8165, 0.4151, 0.1327], ["O", 0.5358, 0.2901, 0.2255], ["O", 0.5405, 0.6233, 0.5643], ["O", 0.9682, 0.5209, 0.8145], ["Y", 0.1057, 0.7476, 0.4217], ["N", 0.6492, 0.5636, 0.8294], ["Y", 0.7561, 0.1681, 0.6256], ["O", 0.1547, 0.711, 0.8246], ["Y", 0.5584, 0.9629, 0.4863], ["O", 0.2872, 0.3807, 0.2319], ["O", 0.2188, 0.8751, 0.3337], ["O", 0.2306, 0.1097, 0.1591], ["O", 0.2536, 0.6277, 0.3168], ["O", 0.7518, 0.4837, 0.5054], ["Y", 0.332, 0.0106, 0.0066], ["Y", 0.2768, 0.6379, 0.9462], ["Y", 0.415, 0.2301, 0.5888], ["Y", 0.3536, 0.3219, 0.8603], ["O", 0.4374, 0.6488, 0.0764], ["Y", 0.6395, 0.3677, 0.8692], ["O", 0.2256, 0.4659, 0.8592], ["O", 0.2525, 0.3855, 0.5916], ["O", 0.7021, 0.8367, 0.8489], ["Zr", 0.8108, 0.9028, 0.9911], ["Y", 0.846, 0.4651, 0.6721], ["O", 0.9596, 0.854, 0.0828], ["Y", 0.2963, 0.454, 0.4284], ["N", 0.3975, 0.8679, 0.5563]]}, "run_times": ["r²SCAN and HSE06 on the channel's crystal in our DFT code (8 atoms): 8 s on 16 vCPUs (Intel Xeon).", "melt, quench and vibrations of the glass with PET-MAD, 6 runs (98 atoms): 1,208 to 3,097 s each on 4 vCPUs (AMD EPYC).", "r²SCAN relaxation of the glass in our DFT code, 6 runs (98 atoms): 235 to 694 s each on 16 vCPUs (Intel Xeon).", "levels of the glass in our DFT code, once with HSE06 and twice with dielectric-dependent PBE0, 6 runs (98 atoms): 285 to 454 s each on 16 vCPUs (AMD EPYC, Intel Xeon).", "melt and quench of the insulator on the channel with PET-MAD, 10 runs (277 atoms): 900 to 1,096 s each on 16 vCPUs (AMD EPYC, Intel Xeon).", "r²SCAN relaxation of the stack in our DFT code, 10 runs (373 atoms): 287 to 965 s each on 16 vCPUs (Intel Xeon)."]}